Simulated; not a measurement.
{"formula": "V6CrRu5", "space_group": "Immm", "property": "magnetic ground state among collinear orders", "method": {"name": "r²SCAN", "program": "dft", "known_error": "On metals of V to Ni other than oxides and halides in our tests, it told rightly whether a magnet has a net moment or is an antiferromagnet in 82 of 96, made strong magnets' net moments 14% too large on average, and gave moments to 13 of 22 that have no magnetic order. Its competing phases and elements may have used any of our builds. Put on one zero, their energies agreed within 0.13 meV per atom in nine of ten, but about one magnetic run in fifty ended in another state."}, "notes": ["The moments are spins alone, and a site's is that within a sphere whose radius is about 0.4 of its atom's shortest bond.", "A label such as V1 counts that element's sites, in the structure's order.", "The polarisation is averaged over about 0.1 eV.", "Moments that are too large can reverse the polarisation's sign, as they do in iron.", "r²SCAN puts the magnetic metals Cr, Fe and Co too low in energy beside many of their compounds, so one that has been made can seem unstable, most of all where that element is among its competing phases.", "In our tests r²SCAN made most magnetic metals' net moments too large, a few by over half. A weak moment can be several times too large, and even a large one may not be real."], "caution": "Some of these results are doubtful; see the notes after them.", "values": {"magnetic_order": "ferrimagnetic", "kind_of_order_is_decided_in_this_method": true, "net_moment_μB_per_formula_unit": 3.15, "magnetisation_T": 0.23, "site_moments_μB": {"V1": 1.0, "V2": 0.77, "Cr": -1.34, "Ru1": -0.27, "Ru2": -0.23, "Ru3": -0.19}, "spin_polarisation_at_fermi_level_percent": 67, "list_of_orders": [{"order": "the ground state's order (spins opposed in all of the Cr–V2 pairs at 2.52 Å, all of the Cr–V1 pairs at 2.56 Å and none of the V2–V2 pairs at 3.06 Å)", "energy_meV_per_magnetic_atom": 0}, {"order": "spins opposed in all of the Cr–V2 pairs at 2.52 Å, all of the Cr–V1 pairs at 2.56 Å and all of the V2–V2 pairs at 3.06 Å (0.7 μB on V and 1.0 μB on Cr)", "energy_meV_per_magnetic_atom": 22}, {"order": "spins opposed in all of the Cr–V2 pairs at 2.52 Å, half of the Cr–V1 pairs at 2.56 Å and half of the V2–V2 pairs at 3.06 Å (0.2 μB on V and 0.3 μB on Cr)", "energy_meV_per_magnetic_atom": 33}]}, "structure": {"cell": {"a": 4.21, "b": 5.964, "c": 12.68}, "sites": [["V", "4g", 0, 0.2429, 0], ["V", "8l", 0, 0.2548, 0.3378], ["Cr", "2b", 0, 0.5, 0.5], ["Ru", "2c", 0.5, 0.5, 0], ["Ru", "4i", 0, 0, 0.1694], ["Ru", "4j", 0.5, 0, 0.3319]], "relaxed_in": "r²SCAN", "starting_structure": "a calculated one from the Alexandria database"}, "ground_state": {"method": "r²SCAN", "program": "dft", "energy_above_hull_meV_per_atom": 5}, "notes_on_the_results": {"notes": ["By their coarse meshes of k-points, the list's energies can be several meV off.", "Spins are opposed in all of the Cr–V2 pairs at 2.52 Å and in all of the Cr–V1 pairs at 2.56 Å.", "This is the lowest state found from 39 collinear starts. The list's distances and energies, per V or Cr atom, are from rougher runs with fewer k-points, on the structure relaxed from parallel spins. Some spins of a parallel start turned over by themselves, so there is no relaxed parallel state to compare with. The list leaves out the state without moments, which lies at +35."]}}